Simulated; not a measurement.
{"series": "Ions by the loss of X from CuClX, in the gas", "what_changes": "the ligand X", "about": "These values are gathered from the members' own records, and the series may have further members that aren't given here. A pair of members is compared in the methods that have both. The methods disagree on it if two put it in opposite orders, each by more than any stated margin, and it's otherwise too close to tell if one is within that margin. Signs are counted likewise. A percentage is null where the mean size is within the margin. Agreement between methods doesn't show that they're right.", "quantities": [{"quantity": "the threshold at 0 K of dissociative attachment, with the electron on what is lost, in eV", "methods_and_checks": ["A threshold is the least energy that an electron has to bring for the parts at rest, with no barrier or resonance calculated, and a negative one means that the step gives out energy. Single points in PySCF, in a triple-zeta basis with diffuse functions (quadruple zeta for CCSD(T)), on ωB97X-D3(BJ) structures, with a shared spin–orbit shift and, unless the value is vertical, zero-point energy. A member may never have been made. Each ion has the lowest form that any start reached. Other isomers weren't searched for, and may lie lower. Thresholds of attachment aren't checked against measurements."], "members": [{"member": "e⁻ + CuHCl → CuCl + H⁻ (X = H)", "ωB97M-V": 0.71, "PBE0-D3(BJ)": 0.89, "r²SCAN-D4": 1.03, "B2GP-PLYP-D3(BJ)": 0.32, "CCSD(T)": 0.66}, {"member": "e⁻ + CuFCl → CuCl + F⁻ (X = F)", "note": "In r²SCAN-D4, CuFCl slid away from the electronic state that it started in.", "ωB97M-V": -0.03, "PBE0-D3(BJ)": 0.12, "r²SCAN-D4": 0.52, "B2GP-PLYP-D3(BJ)": -0.52, "CCSD(T)": 0.0}, {"member": "e⁻ + CuCl2 → CuCl + Cl⁻ (X = Cl)", "note": "The double hybrid lies 0.62 eV outside the other functionals' range for this value. Either side may be wrong, as where one determinant describes a species badly.", "ωB97M-V": -1.05, "PBE0-D3(BJ)": -0.76, "r²SCAN-D4": -0.37, "B2GP-PLYP-D3(BJ)": -1.67, "CCSD(T)": -1.04}, {"member": "e⁻ + CuClBr → CuCl + Br⁻ (X = Br)", "note": "The double hybrid lies 0.64 eV outside the other functionals' range for this value. Either side may be wrong, as where one determinant describes a species badly.", "ωB97M-V": -1.24, "PBE0-D3(BJ)": -0.93, "r²SCAN-D4": -0.54, "B2GP-PLYP-D3(BJ)": -1.88, "CCSD(T)": -1.26}, {"member": "e⁻ + CuCl(NH2) → CuCl + NH2⁻ (X = NH2, amido)", "note": "The double hybrid lies 0.75 eV outside the other functionals' range for this value. Either side may be wrong, as where one determinant describes a species badly.", "ωB97M-V": 1.6, "PBE0-D3(BJ)": 1.88, "r²SCAN-D4": 2.28, "B2GP-PLYP-D3(BJ)": 0.85, "CCSD(T)": 1.58}, {"member": "e⁻ + CuCl(OH) → CuCl + OH⁻ (X = OH, hydroxo)", "note": "The double hybrid lies 0.67 eV outside the other functionals' range for this value. Either side may be wrong, as where one determinant describes a species badly.", "ωB97M-V": 0.75, "PBE0-D3(BJ)": 1.01, "r²SCAN-D4": 1.43, "B2GP-PLYP-D3(BJ)": 0.08, "CCSD(T)": 0.7}], "agreement": {"margin": 0.05, "all methods": {"on_each_member's_sign": {"agree": 5, "disagree": 1}, "on_each_pair's_order": {"agree": 14, "disagree": 1}}, "PBE0-D3(BJ) against ωB97M-V": {"on_each_member's_sign": {"agree": 5, "disagree": 0, "too_close_to_tell": 1}, "on_each_pair's_order": {"agree": 14, "disagree": 0, "too_close_to_tell": 1}, "mean_difference": 0.245, "mean_absolute_difference_as_percent_of_the_mean_size": 27.3, "mean_absolute_difference_in_changes_between_members_as_percent_of_their_mean_size": 5.7}, "r²SCAN-D4 against ωB97M-V": {"on_each_member's_sign": {"agree": 5, "disagree": 0, "too_close_to_tell": 1}, "on_each_pair's_order": {"agree": 14, "disagree": 0, "too_close_to_tell": 1}, "mean_difference": 0.602, "mean_absolute_difference_as_percent_of_the_mean_size": 67.1, "mean_absolute_difference_in_changes_between_members_as_percent_of_their_mean_size": 11.3}, "B2GP-PLYP-D3(BJ) against ωB97M-V": {"on_each_member's_sign": {"agree": 5, "disagree": 0, "too_close_to_tell": 1}, "on_each_pair's_order": {"agree": 14, "disagree": 0, "too_close_to_tell": 1}, "mean_difference": -0.593, "mean_absolute_difference_as_percent_of_the_mean_size": 66.2, "mean_absolute_difference_in_changes_between_members_as_percent_of_their_mean_size": 11.6}, "CCSD(T) against ωB97M-V": {"on_each_member's_sign": {"agree": 5, "disagree": 0, "too_close_to_tell": 1}, "on_each_pair's_order": {"agree": 14, "disagree": 0, "too_close_to_tell": 1}, "mean_difference": -0.0167, "mean_absolute_difference_as_percent_of_the_mean_size": 3.3, "mean_absolute_difference_in_changes_between_members_as_percent_of_their_mean_size": 2.9}}}, {"quantity": "the threshold at 0 K of dissociative ionisation, in eV", "methods_and_checks": ["A threshold is the least energy that an electron has to bring for the parts at rest, with no barrier or resonance calculated, and a negative one means that the step gives out energy. Single points in PySCF, in a triple-zeta basis with diffuse functions (quadruple zeta for CCSD(T)), on ωB97X-D3(BJ) structures, with a shared spin–orbit shift and, unless the value is vertical, zero-point energy. A member may never have been made. Each ion has the lowest form that any start reached. Other isomers weren't searched for, and may lie lower. The check that follows covers only the members that are marked as within it. On 16 measured thresholds of dissociative ionisation (of halomethanes, three hydrides and three carbonyls), ωB97M-V is off by a mean of 0.25 eV (2.1%), which passes the limit of 3% that was set beforehand, as do its trends."], "members": [{"member": "e⁻ + CuHCl → CuCl⁺ + H + 2 e⁻ (X = H)", "ωB97M-V": 11.51, "PBE0-D3(BJ)": 11.42, "r²SCAN-D4": 11.54, "B2GP-PLYP-D3(BJ)": 10.95, "CCSD(T)": 11.52}, {"member": "e⁻ + CuFCl → CuCl⁺ + F + 2 e⁻ (X = F)", "note": "In r²SCAN-D4, CuFCl slid away from the electronic state that it started in.", "ωB97M-V": 13.35, "PBE0-D3(BJ)": 13.29, "r²SCAN-D4": 13.64, "B2GP-PLYP-D3(BJ)": 12.96, "CCSD(T)": 13.48}, {"member": "e⁻ + CuCl2 → CuCl⁺ + Cl + 2 e⁻ (X = Cl)", "note": "The double hybrid lies 0.62 eV outside the other functionals' range for this value. Either side may be wrong, as where one determinant describes a species badly.", "ωB97M-V": 12.58, "PBE0-D3(BJ)": 12.7, "r²SCAN-D4": 13.03, "B2GP-PLYP-D3(BJ)": 11.96, "CCSD(T)": 12.61}, {"member": "e⁻ + CuClBr → CuCl⁺ + Br + 2 e⁻ (X = Br)", "ωB97M-V": 12.03, "PBE0-D3(BJ)": 12.28, "r²SCAN-D4": 12.62, "B2GP-PLYP-D3(BJ)": 11.48, "CCSD(T)": 12.14}, {"member": "e⁻ + CuCl(NH2) → CuCl⁺ + NH2 + 2 e⁻ (X = NH2, amido)", "note": "The double hybrid lies 0.70 eV outside the other functionals' range for this value. Either side may be wrong, as where one determinant describes a species badly.", "ωB97M-V": 12.32, "PBE0-D3(BJ)": 12.37, "r²SCAN-D4": 12.64, "B2GP-PLYP-D3(BJ)": 11.62, "CCSD(T)": 12.44}, {"member": "e⁻ + CuCl(OH) → CuCl⁺ + OH + 2 e⁻ (X = OH, hydroxo)", "ωB97M-V": 12.5, "PBE0-D3(BJ)": 12.54, "r²SCAN-D4": 12.87, "B2GP-PLYP-D3(BJ)": 11.94, "CCSD(T)": 12.61}], "agreement": {"margin": 0.05, "all methods": {"on_each_member's_sign": {"agree": 6, "disagree": 0}, "on_each_pair's_order": {"agree": 13, "disagree": 0, "too_close_to_tell": 2}}, "PBE0-D3(BJ) against ωB97M-V": {"on_each_member's_sign": {"agree": 6, "disagree": 0}, "on_each_pair's_order": {"agree": 15, "disagree": 0}, "mean_difference": 0.0517, "mean_absolute_difference_as_percent_of_the_mean_size": 0.8, "mean_absolute_difference_in_changes_between_members_as_percent_of_their_mean_size": 20.4}, "r²SCAN-D4 against ωB97M-V": {"on_each_member's_sign": {"agree": 6, "disagree": 0}, "on_each_pair's_order": {"agree": 14, "disagree": 0, "too_close_to_tell": 1}, "mean_difference": 0.342, "mean_absolute_difference_as_percent_of_the_mean_size": 2.8, "mean_absolute_difference_in_changes_between_members_as_percent_of_their_mean_size": 30.2}, "B2GP-PLYP-D3(BJ) against ωB97M-V": {"on_each_member's_sign": {"agree": 6, "disagree": 0}, "on_each_pair's_order": {"agree": 14, "disagree": 0, "too_close_to_tell": 1}, "mean_difference": -0.563, "mean_absolute_difference_as_percent_of_the_mean_size": 4.5, "mean_absolute_difference_in_changes_between_members_as_percent_of_their_mean_size": 16.0}, "CCSD(T) against ωB97M-V": {"on_each_member's_sign": {"agree": 6, "disagree": 0}, "on_each_pair's_order": {"agree": 14, "disagree": 0, "too_close_to_tell": 1}, "mean_difference": 0.085, "mean_absolute_difference_as_percent_of_the_mean_size": 0.7, "mean_absolute_difference_in_changes_between_members_as_percent_of_their_mean_size": 7.9}}}, {"quantity": "the threshold at 0 K of dissociative attachment, with the electron on what remains, in eV", "methods_and_checks": ["A threshold is the least energy that an electron has to bring for the parts at rest, with no barrier or resonance calculated, and a negative one means that the step gives out energy. Single points in PySCF, in a triple-zeta basis with diffuse functions (quadruple zeta for CCSD(T)), on ωB97X-D3(BJ) structures, with a shared spin–orbit shift and, unless the value is vertical, zero-point energy. A member may never have been made. Each ion has the lowest form that any start reached. Other isomers weren't searched for, and may lie lower. Thresholds of attachment aren't checked against measurements."], "members": [{"member": "e⁻ + CuHCl → CuCl⁻ + H (X = H)", "ωB97M-V": 0.19, "PBE0-D3(BJ)": 0.08, "r²SCAN-D4": 0.14, "B2GP-PLYP-D3(BJ)": -0.49, "CCSD(T)": 0.05}, {"member": "e⁻ + CuFCl → CuCl⁻ + F (X = F)", "note": "In r²SCAN-D4, CuFCl slid away from the electronic state that it started in.", "ωB97M-V": 2.03, "PBE0-D3(BJ)": 1.95, "r²SCAN-D4": 2.25, "B2GP-PLYP-D3(BJ)": 1.51, "CCSD(T)": 2.02}, {"member": "e⁻ + CuCl2 → CuCl⁻ + Cl (X = Cl)", "note": "The double hybrid lies 0.75 eV outside the other functionals' range for this value. Either side may be wrong, as where one determinant describes a species badly.", "ωB97M-V": 1.26, "PBE0-D3(BJ)": 1.36, "r²SCAN-D4": 1.64, "B2GP-PLYP-D3(BJ)": 0.51, "CCSD(T)": 1.15}, {"member": "e⁻ + CuClBr → CuCl⁻ + Br (X = Br)", "note": "The double hybrid lies 0.68 eV outside the other functionals' range for this value. Either side may be wrong, as where one determinant describes a species badly.", "ωB97M-V": 0.71, "PBE0-D3(BJ)": 0.94, "r²SCAN-D4": 1.22, "B2GP-PLYP-D3(BJ)": 0.03, "CCSD(T)": 0.67}, {"member": "e⁻ + CuCl(NH2) → CuCl⁻ + NH2 (X = NH2, amido)", "note": "The double hybrid lies 0.82 eV outside the other functionals' range for this value. Either side may be wrong, as where one determinant describes a species badly.", "ωB97M-V": 1.0, "PBE0-D3(BJ)": 1.03, "r²SCAN-D4": 1.25, "B2GP-PLYP-D3(BJ)": 0.17, "CCSD(T)": 0.97}, {"member": "e⁻ + CuCl(OH) → CuCl⁻ + OH (X = OH, hydroxo)", "note": "The double hybrid lies 0.68 eV outside the other functionals' range for this value. Either side may be wrong, as where one determinant describes a species badly.", "ωB97M-V": 1.18, "PBE0-D3(BJ)": 1.2, "r²SCAN-D4": 1.48, "B2GP-PLYP-D3(BJ)": 0.5, "CCSD(T)": 1.15}], "agreement": {"margin": 0.05, "all methods": {"on_each_member's_sign": {"agree": 4, "disagree": 1, "too_close_to_tell": 1}, "on_each_pair's_order": {"agree": 13, "disagree": 0, "too_close_to_tell": 2}}, "PBE0-D3(BJ) against ωB97M-V": {"on_each_member's_sign": {"agree": 6, "disagree": 0}, "on_each_pair's_order": {"agree": 15, "disagree": 0}, "mean_difference": 0.0317, "mean_absolute_difference_as_percent_of_the_mean_size": 8.9, "mean_absolute_difference_in_changes_between_members_as_percent_of_their_mean_size": 20.4}, "r²SCAN-D4 against ωB97M-V": {"on_each_member's_sign": {"agree": 6, "disagree": 0}, "on_each_pair's_order": {"agree": 14, "disagree": 0, "too_close_to_tell": 1}, "mean_difference": 0.268, "mean_absolute_difference_as_percent_of_the_mean_size": 26.8, "mean_absolute_difference_in_changes_between_members_as_percent_of_their_mean_size": 30.2}, "B2GP-PLYP-D3(BJ) against ωB97M-V": {"on_each_member's_sign": {"agree": 4, "disagree": 1, "too_close_to_tell": 1}, "on_each_pair's_order": {"agree": 14, "disagree": 0, "too_close_to_tell": 1}, "mean_difference": -0.69, "mean_absolute_difference_as_percent_of_the_mean_size": 65.0, "mean_absolute_difference_in_changes_between_members_as_percent_of_their_mean_size": 16.0}, "CCSD(T) against ωB97M-V": {"on_each_member's_sign": {"agree": 5, "disagree": 0, "too_close_to_tell": 1}, "on_each_pair's_order": {"agree": 14, "disagree": 0, "too_close_to_tell": 1}, "mean_difference": -0.06, "mean_absolute_difference_as_percent_of_the_mean_size": 5.7, "mean_absolute_difference_in_changes_between_members_as_percent_of_their_mean_size": 8.2}}}]}